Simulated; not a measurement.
{"formula": "HfMnSi", "space_group": "Pnma", "property": "orbital make-up of the electronic states", "method": {"name": "r²SCAN, with Löwdin's projections of the states", "program": "our DFT code", "known_error": "In our tests on 61 crystals, our DFT code and VASP agreed within 0.05 eV on a centre and 1 point on a share nine times in ten, but another choice of orbitals often changes a share by 10 to 60% of itself, and typically moves a centre by 0.1 eV, or by 0.3 for an early metal's d and 0.7 for a metal's p."}, "notes": ["Our DFT code projects the states on free atoms' orbitals, made orthogonal by Löwdin's method, and our own script averages over energy, so counts and shares are approximate.", "A shell's centre is the mean energy of the middle 80% of its filled states, over all its element's atoms, and its marks are the means around their 10% and 90% points. Its count includes its share of the bonds, so a formally empty shell has one too.", "Energies are from the Fermi level, and states are counted down to −12 eV, or −17 for Hf 5d and Si 3p. A shell may have gaps between its marks, so its centre is a mean and needn't be a level. Weight in a distant band can pull a mark far out, and the centre too.", "Densities of states are of both spins, and are converged to about 5%, except beside narrow peaks and in dips. Those at the Fermi level are averaged over about 0.1 eV, so beside a steep edge they take in its tail.", "The rest of the states lies in shells that aren't named, such as most elements' outer s, or in no orbital, as between the atoms. Most metals' empty p shells aren't projected on, so their neighbours' counts and shares take in part of that weight.", "These states are calculated without spin–orbit coupling, which would split Hf 5d.", "The remaining notes are on the crystal's structure and ground state.", "r²SCAN can give a metal moments that are too large, or that the real one lacks, and can choose the wrong order.", "r²SCAN's large moments on Mn made several metals' volumes over 5% too large in our tests."], "caution": "The crystal's structure or ground state is in some doubt; see the notes after the results.", "values": {"filled_shells": {"Hf 5d": {"electrons_per_atom": 3.3, "centre_eV": -2.49, "lower_mark_eV": -6.7, "upper_mark_eV": -0.6}, "Mn 3d": {"electrons_per_atom": 5.7, "centre_eV": -2.79, "lower_mark_eV": -4.5, "upper_mark_eV": -0.9}, "Si 3p": {"electrons_per_atom": 3.2, "centre_eV": -3.51, "lower_mark_eV": -5.6, "upper_mark_eV": -1.4}}, "states_at_the_fermi_level_per_eV_per_atom": 0.24, "mean_states_per_eV_per_atom_in_ranges_from_the_fermi_level": {"−1.5 to 0 eV": 0.58, "−0.3 to 0 eV": 0.39, "0 to 0.3 eV": 0.29, "0 to 1.5 eV": 0.67}, "shares_at_the_fermi_level_percent": {"Mn 3d": 44, "Hf 5d": 41, "Si 3p": 8, "the rest": 8}, "states_at_the_fermi_level_per_eV_per_atom_of_its_element": {"Hf 5d": 0.3, "Mn 3d": 0.32, "Si 3p": 0.055}}, "structure": {"cell": {"a": 6.454, "b": 3.815, "c": 7.618}, "sites": [["Hf", "4c", 0.0243, 0.25, 0.1767], ["Mn", "4c", 0.1464, 0.25, 0.5607], ["Si", "4c", 0.2705, 0.25, 0.8728]], "relaxed_in": "r²SCAN", "starting_structure": "a calculated one from the Materials Project"}, "ground_state": {"method": "r²SCAN", "program": "our DFT code", "energy_above_hull_meV_per_atom": 0, "magnetic_order": "antiferromagnetic"}, "notes_on_the_results": {"notes": ["Within 1.5 eV of the Fermi level the density of states, per eV and atom and averaged over about 0.1 eV, is highest (0.98) at +0.50 eV. It stays above half of that from +0.28 to +1.03 eV. Within 1.5 eV of the Fermi level it is lowest (0.22) at +0.05 eV.", "The remaining notes are on the crystal's structure and ground state.", "Against the structure on which the magnetic orders were first compared, the lowest one's relaxation strains the crystal by up to 2.1% and shifts atoms by up to 0.08 Å."]}, "run_times": {"this_property": ["Our DFT code, r²SCAN single point with density of states (12 atoms, 270 k-points, 1,530-point k-mesh for the density of states, spin-polarised): 1.7 min on 16 vCPUs (AMD EPYC)."]}}